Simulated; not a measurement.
{"formula": "KAs4O6Cl", "space_group": "P6/mmm", "property": "large polarons", "method": {"name": "r²SCAN+rVV10, by Fröhlich's model and Feynman's solution of it, from the band masses, the Born charges and the vibrations at Γ, with the response to a field in r²SCAN", "program": "dft", "known_error": "In our tests on six simple semiconductors and halides, the electrons' coupling lay within 20% of the value that follows from measurements in five (listed by Devreese, arXiv:cond-mat/0004497) and was half of it in CuCl (whose measured phonon we took from memory), and holes, edges of d or f bands and compounds of Pb, Bi or Po weren't tested."}, "notes": ["Spin–orbit coupling is left out. Where an edge is made of the levels of As, other than s levels, it can change that carrier's mass severalfold, and the other values change with the mass.", "Masses are in electron masses, at the polar phonons' energy from each band edge, and α is the Fröhlich coupling. The model leaves out short-range forces, which can trap a carrier whatever its α.", "The remaining notes are on the crystal's structure and ground state.", "The gap in r²SCAN+rVV10 is typically 20 to 30% too narrow, by our tests."], "values": {"electron_frohlich_coupling": 4.76, "electron_polaron_binding_meV": 172, "electron_polaron_mass_m_e": 3.8, "hole_frohlich_coupling": null, "hole_polaron_binding_meV": null, "hole_polaron_mass_m_e": null, "mean_longitudinal_polar_phonon_meV": 34}, "structure": {"cell": {"a": 5.237, "c": 8.738}, "sites": [["K", "1a", 0, 0, 0], ["As", "4h", "1/3", "2/3", 0.2933], ["O", "6i", 0.5, 0, 0.1814], ["Cl", "1b", 0, 0, 0.5]], "relaxed_in": "r²SCAN+rVV10", "starting_structure": "a measured one from the Crystallography Open Database"}, "ground_state": {"method": "r²SCAN+rVV10", "program": "dft", "energy_above_hull_meV_per_atom": 0, "magnetic_order": "none"}, "notes_on_the_results": {"notes": ["ε∞ is 3.53 and ε₀ is 11.7, and 1/ε∞ − 1/ε₀, as a mean over directions, is 0.200. The longitudinal polar modes that screen most lie between 13 and 90 meV. One mean stands for them only roughly.", "Electrons, at K: the conductivity mass is 1.1, and α uses ⟨√m⟩² = 1.1. Summed over the polar modes, α is 4.76, and with a mean phonon of 34 meV the length √(ħ/2mω) is 10.0 Å. The polaron is bound by 172 meV, and its mass is 3.8. Another valley at Γ, 0.13 eV further from the gap, is left out.", "Holes, at Γ: the conductivity mass is 1.9, and α uses ⟨√m⟩² = 3.1. Summed over the polar modes, α is 6.99, and with a mean phonon of 38 meV the length √(ħ/2mω) is 5.6 Å. The polaron is bound by 309 meV, and its mass is 1300. With the band's anisotropy, the coupling is taken to add to the polaron's mass as α = 14.57 would in a round band. By direction and band, the masses run from about 0.54 to 10 or more, so one mass stands for them only roughly. The polaron's binding and mass are unsure, since so strongly coupled a carrier may well trap itself and hop, which a large polaron's model doesn't describe. None of these numbers for the holes counts as a value, since in r²SCAN+rVV10 another valley at L, or a flat stretch of the band, lies within 0.05 eV of their edge, and the model leaves that out."]}, "run_times": {"this_property": ["r²SCAN+rVV10 finite-difference Γ-point phonons with their ground state (12 atoms, 75 k-points): 28 s on 16 vCPUs (AMD EPYC).", "r²SCAN DFPT permittivity and Born charges with their ground state (12 atoms, 75 k-points, further k-points of its own for the field's response): 8 s on 16 vCPUs (AMD EPYC).", "r²SCAN+rVV10 single point with band energies (12 atoms, 75 k-points, bands at 57 k-points): 7 s on 16 vCPUs (AMD EPYC).", "r²SCAN+rVV10 single point with band energies, 6 runs (12 atoms, 75 k-points): from 6 s (bands at 3 k-points) to 12 s (bands at 42 k-points) on 4 vCPUs (AMD EPYC), summing to 49 s.", "Together these used 15 vCPU-minutes."]}}